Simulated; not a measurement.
{"formula": "ZnIrF6", "space_group": "P-31c", "property": "a calculation that gave no result", "of": {"calculation": "magnetocrystalline anisotropy", "settings": {"functional": "r2SCAN", "self-consistent": true}}, "method": {"name": "magnetocrystalline anisotropy, for the crystal as relaxed in r²SCAN", "program": "dft"}, "notes": ["The remaining notes are on the crystal's structure and ground state.", "With spin–orbit coupling a gap in r²SCAN is usually too narrow, so it needn't be nearer the real one than the gap without.", "The magnetic orders were compared without spin–orbit coupling, which is strong on Ir, and can change which is lowest.", "r²SCAN can choose the wrong magnetic order, or give one to a crystal that really has none."], "caution": "The crystal's structure or ground state is in some doubt; see the notes after the results.", "structure": {"cell": {"a": 4.929, "c": 9.323}, "sites": [["Zn", "2c", "1/3", "2/3", 0.25], ["Ir", "2b", 0, 0, 0], ["F", "12i", 0.011, 0.3246, 0.1228]], "relaxed_in": "r²SCAN", "starting_structure": "a calculated one from the Alexandria database"}, "ground_state": {"method": "r²SCAN", "program": "dft", "energy_above_hull_meV_per_atom": 6, "magnetic_order": "antiferromagnetic"}, "notes_on_the_results": {"notes": ["The anisotropy is not settled, since with spin–orbit coupling the moments end in another state. The finest k-mesh has 75 points, with a smearing of 0.05 eV.", "The remaining notes are on the crystal's structure and ground state.", "The crystal lies 6 meV per atom above another structure of this formula, one built by analogy with a form of ZnRhF₆, in space group R-3.", "Without a U, the gap in r²SCAN of a compound with moments on an open d shell can be several times too narrow.", "Spin–orbit coupling takes the ground state's largest spin moment from 0.52 to 0.30 μB."]}, "run_times": {"this_calculation": ["r²SCAN single point with force-theorem magnetic anisotropy, stopped by an error (16 atoms, 75 k-points, spin-polarised): 14 s on 16 vCPUs (AMD EPYC).", "r²SCAN single point (16 atoms, 75 k-points, spin-polarised): 25 s on 4 vCPUs (AMD EPYC).", "pymatgen, Ewald sums of magnetic dipoles: 2 s on 4 vCPUs (AMD EPYC).", "r²SCAN+SOC single point, 3 runs (16 atoms, 75 k-points): 33 to 93 s each on 16 vCPUs (AMD EPYC), summing to 3.2 min.", "Together these used 57 vCPU-minutes."]}}